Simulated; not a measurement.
{"formula": "Ag2PbHgBr6", "space_group": "R3", "property": "band gap", "method": {"name": "HSE06, without phonons or spin–orbit coupling, but for the values that name the coupling", "program": "dft", "known_error": "In our tests on 80 compounds of Cu or Ag, HSE06 missed the measured gap by 0.35 eV on average, and was usually too narrow."}, "notes": ["HSE06's band edges were sought on its k-mesh, at points where the ground state's bands lie at or near their edges, and where its own levels pointed to a narrower gap. So a place that symmetry doesn't fix is usually taken from those bands, and is only rough.", "The change that spin–orbit coupling makes to the gap is from HSE06 made self-consistent with it.", "In our tests on five halides of Tl or Pb, HSE06's gap with the coupling was 0.4 to 1.0 eV narrower than the measured one.", "Coordinates of k are in the reciprocal axes of the conventional cell."], "structure": {"cell": {"a": 7.178, "c": 19.753}, "sites": [["Ag", "3a", 0, 0, 0], ["Ag", "3a", 0, 0, 0.495], ["Pb", "3a", 0, 0, 0.1886], ["Hg", "3a", 0, 0, 0.6882], ["Br", "9b", 0.0045, 0.3299, 0.0874], ["Br", "9b", 0.0218, 0.7051, 0.5926]], "relaxed_in": "r²SCAN+rVV10", "starting_structure": "a calculated one from the Alexandria database"}, "values": {"band_gap_eV": 2.36, "gap_type": "indirect", "valence_top_at": "zone-boundary point k = (0, 0.5, 1)", "conduction_bottom_at": "zone-boundary point k = (0, 0, 1.5)", "least_direct_gap_eV": 2.68, "least_direct_gap_at": "near k = (0.47, −0.25, 0.42)", "band_gap_with_spin_orbit_eV": 2.26, "least_direct_gap_with_spin_orbit_eV": 2.54}, "ground_state": {"method": "r²SCAN+rVV10", "program": "dft", "energy_above_hull_meV_per_atom": 41, "band_gap_eV": 1.56, "band_gap_with_spin_orbit_eV": 1.51, "magnetic_order": "none"}, "run_times": {"this_property": ["HSE06 single point with band energies, 2 runs (10 atoms, bands at 3 k-points): 26 s (16 k-points) and 54 s (50 k-points) on 16 vCPUs (Intel Xeon).", "HSE06+SOC single point with band energies (10 atoms, 16 k-points, bands at 3 k-points): 4.9 min on 16 vCPUs (Intel Xeon).", "Together these used 99 vCPU-minutes."]}}